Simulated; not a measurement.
{"formula": "Ba2Cu2FeF12", "space_group": "P-1", "property": "band gap", "method": {"name": "HSE06, without phonons or spin–orbit coupling", "program": "dft", "known_error": "In our tests on 44 magnetic insulators of 3d metals, HSE06 missed the measured gap, mostly an edge of absorption, by 0.7 eV on average, and was usually too wide."}, "notes": ["Those differ slightly, which adds to the error of any difference between the runs, and can by itself fail a check.", "Whether the gap is direct is judged in the zone of the magnetic cell, which is twice as large as the crystal's primitive cell and folds its bands.", "HSE06 can hold up moments and open a false gap in a compound that is really a metal, as many with one d electron or a mixed valence are.", "The remaining notes are on the crystal's structure and ground state.", "r²SCAN+U can choose the wrong magnetic order, or give one to a crystal that really has none."], "caution": "The crystal's structure or ground state is in some doubt; see the notes after the results.", "values": {"band_gap_eV": 0.69, "gap_type": "indirect", "least_direct_gap_eV": 0.75, "sizes_of_the_largest_moments_within_atomic_spheres_μB": {"Fe": 4.08, "Cu": 1.06, "F": 0.14}}, "structure": {"cell": {"a": 5.317, "b": 6.872, "c": 7.36, "alpha": 64.7, "beta": 70.19, "gamma": 73.86}, "sites": [["Ba", "2i", 0.2078, 0.295, 0.2664], ["Cu", "2i", 0.4408, 0.7247, 0.3353], ["Fe", "1a", 0, 0, 0], ["F", "2i", 0.0411, 0.7149, 0.0035], ["F", "2i", 0.0953, 0.888, 0.2657], ["F", "2i", 0.2559, 0.4672, 0.5424], ["F", "2i", 0.3275, 0.8448, 0.5395], ["F", "2i", 0.3777, 0.0201, 0.8479], ["F", "2i", 0.4769, 0.3998, 0.8615]], "relaxed_in": "r²SCAN+U (U = 2.5 eV on Fe)", "starting_structure": "a guess, made by putting other elements into another crystal's structure, and relaxing or resizing it with learned potentials"}, "ground_state": {"method": "r²SCAN+U", "program": "dft", "energy_above_hull_meV_per_atom": 0, "band_gap_eV": 0.14, "magnetic_order": "antiferromagnetic", "kind_of_order_is_decided_in_this_method": false}, "notes_on_the_results": {"notes": ["The remaining notes are on the crystal's structure and ground state.", "The magnetic order is undecided, since the lowest states are too close to rank with confidence."]}, "run_times": {"this_property": ["HSE06 single point with band energies, 2 runs (34 atoms, 18 k-points, spin-polarised): 1.8 min (bands at 7 k-points) and 1.9 min (bands at 6 k-points) on 16 vCPUs (AMD EPYC).", "PBEsol+U single point, 2 runs (34 atoms, 6 k-points, spin-polarised): 16 to 17 s each on 4 vCPUs (AMD EPYC).", "PBEsol+U search for the lowest filling of the orbitals (34 atoms, 6 k-points, spin-polarised, light settings): 1.9 min on 4 vCPUs (AMD EPYC).", "HSE06 single point with band energies (34 atoms, 18 k-points, bands at 6 k-points, spin-polarised): 26 min on 16 vCPUs (AMD EPYC).", "Together these used 8.0 vCPU-hours."]}}